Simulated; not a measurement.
{"formula": "Ag2CdGeO4", "space_group": "I-4", "property": "Seebeck coefficient against doping and temperature", "of": {"carriers": "electrons"}, "method": {"name": "Boltzmann equation at a constant relaxation time, on HSE06's bands with spin–orbit coupling, as our own script fitted them to its levels and r²SCAN's", "program": "The DFT code and BoltzTraP2 26.3.1", "known_error": "In our tests on five undoped semimetals at 300 K, it had the wrong sign in two, and missed the measured coefficients by 8 to 79 μV/K, while it gave another, Fe₂VAl, a false gap of about 1 eV. In later tests with the DFT code on ScAs and WSi₂, whose bands overlap by over 1 eV, it had the right signs, and missed their small coefficients by up to 7 μV/K. Our only test on a doped crystal whose bands overlap by over 0.1 eV in r²SCAN was Cu₃SbSe₄, which is really a semiconductor, and there it missed measured coefficients by up to 370 μV/K."}, "notes": ["BoltzTraP2 interpolated the bands from 135 k-points that symmetry leaves distinct, and misses further points near the edges by about 1 meV.", "Each mass is that of one parabolic band with as many electrons and the same conductivity or Seebeck coefficient. Those are of the electrons alone, and count the undoped crystal's own among them.", "The values without an axis are for grains of all orientations side by side.", "While one sign of carrier conducts, the coefficient depends on how the relaxation time changes with energy, and not on its length. The second set of values has scattering in proportion to the density of states, which in doped crystals missed measurements by more, nearly always falling short, and sometimes had the wrong sign.", "The highest power factor is sought among the dopings of 10¹⁷ to 10²¹ per cm³ that give the coefficient the carriers' own sign, and leave the Fermi level within 0.5 eV of the gap.", "Doping only moves the Fermi level in the static crystal's bands, which is crude at 10²¹ per cm³. Phonon drag and polarons are left out, and whether the crystal can be so doped or so heated isn't calculated.", "The remaining notes are on the crystal's structure and ground state.", "r²SCAN puts Cu's and Ag's filled d levels too high, so such a compound's gap is typically 0.8 to 1.5 eV too narrow, and can close."], "caution": "Some of these results are doubtful; see the notes after them.", "values": {"net_doping_per_cm3": [1e+18, 1e+19, 1e+20, 1e+21], "seebeck_coefficient_microvolt_per_K": {"300 K": [-329, -148, -40, null], "600 K": [-419, -228, -78, null], "900 K": [-441, -278, -112, null]}, "seebeck_coefficient_with_scattering_by_density_of_states_microvolt_per_K": {"300 K": [-280, -110, -22, null], "600 K": [-369, -181, -46, null], "900 K": [-411, -228, -71, null]}, "seebeck_coefficient_by_axis_microvolt_per_K": {"a": {"300 K": [-330, -148, -40, null], "600 K": [-420, -228, -79, null], "900 K": [-434, -279, -112, null]}, "c": {"300 K": [-328, -148, -40, null], "600 K": [-418, -227, -78, null], "900 K": [-456, -278, -111, null]}}, "conductivity_over_relaxation_time_1e18_per_ohm_m_s": {"300 K": [0.099, 0.98, 8.8, null], "600 K": [0.096, 0.95, 8.7, null], "900 K": [0.1, 0.92, 8.5, null]}, "conductivity_over_relaxation_time_by_axis_1e18_per_ohm_m_s": {"a": {"300 K": [0.1, 1.0, 9.2, null], "600 K": [0.099, 0.98, 9.1, null], "900 K": [0.11, 0.95, 8.9, null]}, "c": {"300 K": [0.092, 0.91, 8.1, null], "600 K": [0.088, 0.87, 8.0, null], "900 K": [0.094, 0.84, 7.8, null]}}, "undoped_seebeck_coefficient_microvolt_per_K": {"600 K": -465, "900 K": -346}, "undoped_seebeck_coefficient_with_scattering_by_density_of_states_microvolt_per_K": {"600 K": -718, "900 K": -494}, "undoped_seebeck_coefficient_by_axis_microvolt_per_K": {"a": {"600 K": -388, "900 K": -296}, "c": {"600 K": -672, "900 K": -479}}, "undoped_conductivity_over_relaxation_time_1e18_per_ohm_m_s": {"600 K": 0.0014, "900 K": 0.037}, "undoped_conductivity_over_relaxation_time_by_axis_1e18_per_ohm_m_s": {"a": {"600 K": 0.0015, "900 K": 0.041}, "c": {"600 K": 0.0011, "900 K": 0.031}}, "undoped_carriers_of_each_sign_per_cm3": {"600 K": 1.2e+16, "900 K": 3.4e+17}, "fermi_level_above_the_conduction_band_bottom_eV": {"300 K": [-0.03, 0.05, 0.26, null], "600 K": [-0.12, 0.01, 0.25, null], "900 K": [-0.22, -0.04, 0.24, null]}, "conductivity_mass_in_electron_masses": {"300 K": [0.28, 0.29, 0.32, null], "600 K": [0.29, 0.3, 0.32, null], "900 K": [0.31, 0.31, 0.33, null]}, "seebeck_mass_in_electron_masses": {"300 K": [0.28, 0.28, 0.29, null], "600 K": [0.28, 0.28, 0.29, null], "900 K": [0.29, 0.29, 0.3, null]}, "highest_power_factor_over_relaxation_time_1e10_W_per_m_K2_s": {"300 K": 2.2, "600 K": 6.0, "900 K": 11}, "doping_at_that_power_factor_per_cm3": {"300 K": 1e+19, "600 K": 4e+19, "900 K": 7e+19}, "seebeck_coefficient_at_that_power_factor_microvolt_per_K": {"300 K": -130, "600 K": -133, "900 K": -135}, "gap_of_these_bands_eV": 0.83}, "structure": {"cell": {"a": 5.94, "c": 6.317}, "sites": [["Ag", "2a", 0, 0, 0], ["Ag", "2c", 0, 0.5, 0.25], ["Cd", "2b", 0, 0, 0.5], ["Ge", "2d", 0, 0.5, 0.75], ["O", "8g", 0.1602, 0.3208, 0.5863]], "relaxed_in": "r²SCAN", "starting_structure": "a calculated one from the Alexandria database"}, "ground_state": {"method": "r²SCAN", "program": "dft", "energy_above_hull_meV_per_atom": 72, "magnetic_order": "none"}, "notes_on_the_results": {"notes": ["The bands are r²SCAN's, corrected by a fit to HSE06's own levels at 52 k-points. Near the edges the fit misses a point that is left out of it by about 1 meV, on average.", "The bands have a gap of 0.83 eV, against an overlap of 0.12 eV in r²SCAN with spin–orbit coupling. HSE06 was made self-consistent on a thin k-mesh, which can widen a narrow gap by about 0.05 eV.", "Within 0.3 eV of their bottom, the conduction bands have minima at Γ (one valley).", "If the real crystal has a gap, even HSE06 may leave it too narrow or closed, since the structure was relaxed without one, which can move the bonds that set it.", "The undoped crystal's own electrons and holes change the coefficient by 10 μV/K or more up to 10¹⁸ per cm³ at 900 K, and the second set's often at heavier doping and lower temperature too. Those values hang on the gap, and on giving electrons and holes the same relaxation time.", "The undoped values hang on the gap, and the coefficient above all on the assumption that electrons and holes have the same relaxation time. At 600 K they hold only for a perfect crystal, since a real one's defects can outnumber so few carriers. At 300 K the gap is too wide for the sums to give them.", "A null Seebeck coefficient at one doping is where the Fermi level would lie over 0.5 eV beyond the gap, which wasn't calculated."]}, "run_times": {"this_property": ["r²SCAN+SOC single point with band energies, 5 runs (8 atoms, 500 k-points): from 14 s (bands at 30 k-points) to 23 s (bands at 52 k-points) on 16 vCPUs (AMD EPYC), summing to 91 s.", "Gaussian-process model of a hybrid's correction to the bands, 3 runs: 1 s each on 4 vCPUs (Intel Xeon), summing to 3 s.", "HSE06+SOC single point with band energies, 2 runs (8 atoms, 32 k-points, light settings): 59 s (bands at 19 k-points) and 64 s (bands at 24 k-points) on 16 vCPUs (AMD EPYC).", "BoltzTraP2, band interpolation and Boltzmann transport (8 atoms, 8 bands, 135 irreducible k-points): 7 s on 4 vCPUs (Intel Xeon).", "BoltzTraP2, band interpolation and search for valleys (8 atoms, 8 bands, 135 irreducible k-points): 3 s on 4 vCPUs (Intel Xeon).", "Together these used 58 vCPU-minutes."]}}